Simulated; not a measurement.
{"series": "Ions by the loss of NH3 from SiFₙ(NH3), in the gas", "what_changes": "the number of F ligands, n", "about": "These values are gathered from the members' own records, and the series may have further members that aren't given here. A pair of members is compared in the methods that have both. The methods disagree on it if two put it in opposite orders, each by more than any stated margin, and it's otherwise too close to tell if one is within that margin. Signs are counted likewise. A percentage is null where the mean size is within the margin. Agreement between methods doesn't show that they're right.", "quantities": [{"quantity": "the threshold at 0 K of dissociative ionisation, in eV", "methods_and_checks": ["A threshold is the least energy that an electron has to bring for the parts at rest, with no barrier or resonance calculated, and a negative one means that the step gives out energy. Single points in PySCF, in a triple-zeta basis with diffuse functions (quadruple zeta for CCSD(T)), on ωB97X-D3(BJ) structures, with a shared spin–orbit shift and, unless the value is vertical, zero-point energy. A member may never have been made. Each ion has the lowest form that any start reached. Other isomers weren't searched for, and may lie lower. The check that follows covers only the members that are marked as within it. On 16 measured thresholds of dissociative ionisation (of halomethanes, three hydrides and three carbonyls), ωB97M-V is off by a mean of 0.25 eV (2.1%), which passes the limit of 3% that was set beforehand, as do its trends."], "members": [{"member": "e⁻ + Si(NH3) → Si⁺ + NH3 + 2 e⁻", "ωB97M-V": 8.79, "PBE0-D3(BJ)": 9.28, "r²SCAN-D4": 9.39, "B2GP-PLYP-D3(BJ)": 8.91, "CCSD(T)": 9.03}, {"member": "e⁻ + SiF(NH3) → SiF⁺ + NH3 + 2 e⁻", "ωB97M-V": 7.9, "PBE0-D3(BJ)": 8.4, "r²SCAN-D4": 8.46, "B2GP-PLYP-D3(BJ)": 8.08, "CCSD(T)": 8.08}, {"member": "e⁻ + SiF2(NH3) → SiF2⁺ + NH3 + 2 e⁻", "ωB97M-V": 11.41, "PBE0-D3(BJ)": 11.34, "r²SCAN-D4": 11.18, "B2GP-PLYP-D3(BJ)": 11.27, "CCSD(T)": 11.38}, {"member": "e⁻ + SiF3(NH3) → SiF3⁺ + NH3 + 2 e⁻", "ωB97M-V": 9.46, "PBE0-D3(BJ)": 9.73, "r²SCAN-D4": 9.75, "B2GP-PLYP-D3(BJ)": 9.51, "CCSD(T)": 9.47}, {"member": "e⁻ + SiF4(NH3) → SiF4⁺ + NH3 + 2 e⁻", "note": "ωB97M-V is 0.38 eV from CCSD(T) for this value, so the main value is unsure.", "ωB97M-V": 15.44, "PBE0-D3(BJ)": 15.3, "r²SCAN-D4": 15.07, "B2GP-PLYP-D3(BJ)": 15.64, "CCSD(T)": 15.82}], "agreement": {"margin": 0.05, "all methods": {"on_each_member's_sign": {"agree": 5, "disagree": 0}, "on_each_pair's_order": {"agree": 10, "disagree": 0}}, "PBE0-D3(BJ) against ωB97M-V": {"on_each_member's_sign": {"agree": 5, "disagree": 0}, "on_each_pair's_order": {"agree": 10, "disagree": 0}, "mean_difference": 0.21, "mean_absolute_difference_as_percent_of_the_mean_size": 2.8, "mean_absolute_difference_in_changes_between_members_as_percent_of_their_mean_size": 10.4}, "r²SCAN-D4 against ωB97M-V": {"on_each_member's_sign": {"agree": 5, "disagree": 0}, "on_each_pair's_order": {"agree": 10, "disagree": 0}, "mean_difference": 0.17, "mean_absolute_difference_as_percent_of_the_mean_size": 3.9, "mean_absolute_difference_in_changes_between_members_as_percent_of_their_mean_size": 15.4}, "B2GP-PLYP-D3(BJ) against ωB97M-V": {"on_each_member's_sign": {"agree": 5, "disagree": 0}, "on_each_pair's_order": {"agree": 10, "disagree": 0}, "mean_difference": 0.082, "mean_absolute_difference_as_percent_of_the_mean_size": 1.3, "mean_absolute_difference_in_changes_between_members_as_percent_of_their_mean_size": 4.6}, "CCSD(T) against ωB97M-V": {"on_each_member's_sign": {"agree": 5, "disagree": 0}, "on_each_pair's_order": {"agree": 10, "disagree": 0}, "mean_difference": 0.156, "mean_absolute_difference_as_percent_of_the_mean_size": 1.6, "mean_absolute_difference_in_changes_between_members_as_percent_of_their_mean_size": 5.9}}}, {"quantity": "the threshold at 0 K of dissociative attachment, with the electron on what remains, in eV", "methods_and_checks": ["A threshold is the least energy that an electron has to bring for the parts at rest, with no barrier or resonance calculated, and a negative one means that the step gives out energy. Single points in PySCF, in a triple-zeta basis with diffuse functions (quadruple zeta for CCSD(T)), on ωB97X-D3(BJ) structures, with a shared spin–orbit shift and, unless the value is vertical, zero-point energy. A member may never have been made. Each ion has the lowest form that any start reached. Other isomers weren't searched for, and may lie lower. Thresholds of attachment aren't checked against measurements."], "members": [{"member": "e⁻ + Si(NH3) → Si⁻ + NH3", "ωB97M-V": -0.38, "PBE0-D3(BJ)": -0.36, "r²SCAN-D4": -0.43, "B2GP-PLYP-D3(BJ)": -0.34, "CCSD(T)": -0.49}, {"member": "e⁻ + SiF(NH3) → SiF⁻ + NH3", "ωB97M-V": -0.01, "PBE0-D3(BJ)": -0.08, "r²SCAN-D4": -0.14, "B2GP-PLYP-D3(BJ)": -0.02, "CCSD(T)": -0.1}, {"member": "e⁻ + SiF2(NH3) → SiF2⁻ + NH3", "ωB97M-V": 0.42, "PBE0-D3(BJ)": 0.27, "r²SCAN-D4": 0.23, "B2GP-PLYP-D3(BJ)": 0.37, "CCSD(T)": 0.37}, {"member": "e⁻ + SiF3(NH3) → SiF3⁻ + NH3", "ωB97M-V": -2.08, "PBE0-D3(BJ)": -1.79, "r²SCAN-D4": -1.65, "B2GP-PLYP-D3(BJ)": -1.91, "CCSD(T)": -1.99}, {"member": "e⁻ + SiF4(NH3) → SiF4⁻ + NH3", "ωB97M-V": 0.68, "PBE0-D3(BJ)": 0.57, "r²SCAN-D4": 0.56, "B2GP-PLYP-D3(BJ)": 0.69, "CCSD(T)": 0.77}], "agreement": {"margin": 0.05, "all methods": {"on_each_member's_sign": {"agree": 4, "disagree": 0, "too_close_to_tell": 1}, "on_each_pair's_order": {"agree": 10, "disagree": 0}}, "PBE0-D3(BJ) against ωB97M-V": {"on_each_member's_sign": {"agree": 4, "disagree": 0, "too_close_to_tell": 1}, "on_each_pair's_order": {"agree": 10, "disagree": 0}, "mean_difference": -0.004, "mean_absolute_difference_as_percent_of_the_mean_size": 17.9, "mean_absolute_difference_in_changes_between_members_as_percent_of_their_mean_size": 16.0}, "r²SCAN-D4 against ωB97M-V": {"on_each_member's_sign": {"agree": 4, "disagree": 0, "too_close_to_tell": 1}, "on_each_pair's_order": {"agree": 10, "disagree": 0}, "mean_difference": -0.012, "mean_absolute_difference_as_percent_of_the_mean_size": 25.8, "mean_absolute_difference_in_changes_between_members_as_percent_of_their_mean_size": 20.9}, "B2GP-PLYP-D3(BJ) against ωB97M-V": {"on_each_member's_sign": {"agree": 4, "disagree": 0, "too_close_to_tell": 1}, "on_each_pair's_order": {"agree": 10, "disagree": 0}, "mean_difference": 0.032, "mean_absolute_difference_as_percent_of_the_mean_size": 7.8, "mean_absolute_difference_in_changes_between_members_as_percent_of_their_mean_size": 7.8}, "CCSD(T) against ωB97M-V": {"on_each_member's_sign": {"agree": 4, "disagree": 0, "too_close_to_tell": 1}, "on_each_pair's_order": {"agree": 10, "disagree": 0}, "mean_difference": -0.014, "mean_absolute_difference_as_percent_of_the_mean_size": 12.0, "mean_absolute_difference_in_changes_between_members_as_percent_of_their_mean_size": 9.2}}}]}